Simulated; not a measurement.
{"material": "amorphous SiO₂/largely crystalline HfO₂ with an oxide layer of 50% Ta and 50% Tl", "family": "dipole layers between amorphous silica and largely crystalline hafnia", "design": {"dopant": "Tl", "codopant": "Ta", "share": 50}, "added_cations_1e14_per_cm2": {"Ta": 3.63, "Tl": 3.63}, "method": "Learned potentials made this structure. NEP89 quenched the two films, and PET-MAD relaxed them, and then, with every mass set to 25 u, melted the middle of the stack at 5000 K, held it at 3200 K for 4.5 ps, cooled it to 1400 K in 9 ps and then to 100 K, and relaxed it. r²SCAN at 500 eV (PAW, Γ point, dipole correction) then relaxed it for up to 12 steps, towards 0.12 eV/Å. Atoms tagged 0 stayed where the potentials put them, and those tagged 2 moved as one body. The undoped stacks' and crystalline oxides' values were calculated beforehand in the DFT code, with the same PAW files. A threshold shift is the vacuum step of a blank, which is the same stack with a layer of HfO₂, less this stack's.", "check_against_measurements": "This method missed its check: for six elements, differences between mean shifts were 0.32 V off, where 0.25 was allowed and predicting no change gives 0.44. That supports a large change's direction, and not its size. The other quantities are unchecked. No measured shift was compared for Tl.", "limits": "There is no silicon channel, gate metal or fixed charge, and the layer was put at the interface by hand. The potentials have no explicit long-range electrostatics. PET-MAD's energies favour large dipoles more than r²SCAN's do, so it probably exaggerates differences between layers. The slab's free faces can set its gap. The melt's height is fixed by an assumed volume for each oxide, which the added thickness mostly repeats.", "note": "This is one small glass. Its step scatters from glass to glass by 0.6 to 1.2 V, depending on the layer, so only the mean of many is a prediction. A state's shares are as the DFT code divides it among the atoms, and another division would give other shares.", "zero_of_the_shifts": "The blank only adds HfO₂ to HfO₂, which should shift nothing, yet its vacuum step lies 0.26 ± 0.05 V from that of the stack with no layer, for an unknown cause. So the zero of these shifts is unsure by about that much, and those from the blank were mostly more negative than the measured ones.", "threshold_shift_of_all_cells_V": {"mean": -0.627, "standard_error": 0.073, "cells": 128, "mean_from_the_stack_with_no_layer": -0.362}, "r2SCAN": {"vacuum_step_hafnia_less_silica_eV": -1.146, "slab_gap_eV": 3.744, "highest_filled_state_shares": {"Si": 0.03, "O": 0.67, "Hf": 0.0, "Ta": 0.01, "Tl": 0.29}, "lowest_empty_state_shares": {"Si": 0.0, "O": 0.39, "Hf": 0.04, "Ta": 0.54, "Tl": 0.02}, "threshold_shift_V": -0.398, "largest_force_left_eV_per_angstrom": 0.078, "dopants": {"Ta": {"effective_coordination_number": 4.36, "oxygen_bond_angstrom": 1.909, "share_of_its_oxygens_on_Si": 0.06, "share_of_its_oxygens_on_Hf": 0.65}, "Tl": {"effective_coordination_number": 3.41, "oxygen_bond_angstrom": 2.675, "share_of_its_oxygens_on_Si": 0.27, "share_of_its_oxygens_on_Hf": 0.47}}, "Si_O_Si_bridges": 47, "oxygens_on_one_Si": 2, "O_O_bonds": 0}, "structure_from_the_learned_potentials": {"cell_angstrom": [10.5, 10.5, 29.0], "elements": "Si O Si Si Si O O O O Si O O Si O O O O O Si O O Si O O Si Si O Si O Si O O O O Si O O Si O Si O O O Si Si O Si Si Si O Si O O O Si O O O O O O O O Si O O O O O Si O O Hf O Hf O O O O O O Hf O O O Hf Hf O Hf O O Hf Hf Hf O O Hf O Hf O O Hf Hf Hf O Hf O O O Hf O O Hf Hf Hf O O O O O O Hf O O Hf O O O O O O O O O O Hf O O Hf Hf O O O O Ta Tl O Tl O Ta Tl O O O Ta O O O O Tl Ta O O O", "tags": "00001001110001000001110011011001110110111000011011000011100110111100100022121212221221212222211121112112212222112212212112211122222111111211111111111111111111111111", "positions_angstrom": [[8.664, 9.329, 6.016], [10.185, 8.838, 5.956], [7.684, 6.596, 5.87], [7.259, 2.282, 8.295], [8.886, 8.57, 10.913], [2.057, 10.131, 5.938], [5.978, 1.662, 7.502], [2.829, 5.498, 11.059], [4.534, 7.475, 11.699], [2.805, 2.384, 8.849], [9.453, 3.037, 5.023], [3.985, 9.291, 7.413], [4.941, 5.082, 6.043], [10.229, 0.16, 9.002], [10.035, 4.465, 7.272], [1.264, 8.725, 8.001], [8.048, 9.364, 7.536], [1.68, 3.224, 8.069], [7.469, 8.053, 8.336], [3.013, 6.978, 18.387], [3.601, 7.28, 9.252], [1.932, 9.919, 12.019], [6.226, 5.941, 5.526], [8.746, 0.332, 5.406], [5.279, 4.375, 8.964], [4.053, 6.436, 10.576], [8.416, 2.32, 7.18], [9.224, 0.841, 10.096], [4.16, 3.213, 9.122], [5.539, 1.998, 5.956], [4.389, 0.881, 5.686], [0.562, 6.185, 12.103], [10.224, 8.224, 10.039], [7.838, 1.411, 9.52], [3.386, 0.126, 6.727], [2.211, 1.985, 10.286], [0.578, 4.947, 9.745], [2.026, 5.938, 5.89], [10.048, 2.018, 10.839], [4.81, 9.111, 11.624], [6.76, 3.708, 8.878], [6.88, 1.986, 5.033], [7.811, 8.13, 5.268], [4.512, 8.522, 8.714], [0.859, 4.606, 8.186], [1.358, 0.914, 12.447], [1.066, 2.139, 11.399], [1.22, 8.806, 6.38], [1.287, 5.086, 11.203], [5.248, 5.386, 10.218], [9.922, 4.499, 5.643], [8.8, 5.603, 5.247], [1.813, 5.718, 7.491], [5.887, 7.891, 8.195], [0.071, 7.487, 12.915], [1.195, 3.648, 11.992], [8.854, 10.178, 11.169], [4.932, 5.23, 7.646], [3.539, 5.602, 5.424], [1.769, 9.738, 10.413], [4.824, 0.541, 15.322], [0.9, 5.006, 5.126], [4.748, 9.484, 10.003], [0.649, 9.342, 9.328], [7.714, 8.064, 9.934], [9.077, 7.833, 12.334], [4.967, 3.49, 5.732], [1.839, 7.519, 5.637], [3.487, 9.805, 12.349], [8.409, 1.913, 5.609], [7.998, 6.759, 7.484], [3.024, 1.074, 7.97], [6.248, 5.258, 22.451], [7.36, 3.508, 22.161], [4.576, 0.016, 19.878], [10.081, 0.006, 21.964], [0.812, 1.959, 16.601], [7.69, 1.759, 23.975], [3.422, 8.851, 19.984], [4.881, 1.756, 23.927], [10.08, 3.501, 21.959], [3.584, 0.005, 23.55], [1.039, 8.412, 16.592], [2.112, 0.005, 22.158], [7.361, 0.01, 22.162], [1.848, 8.692, 18.484], [0.996, 1.755, 22.44], [9.555, 5.273, 16.481], [0.998, 8.756, 22.443], [2.439, 8.756, 23.973], [2.439, 1.758, 23.966], [8.836, 3.506, 23.548], [0.998, 5.254, 22.441], [9.738, 3.614, 19.926], [8.424, 3.682, 18.281], [8.685, 1.805, 19.961], [6.249, 8.76, 22.449], [5.938, 5.276, 20.232], [9.714, 6.989, 19.897], [0.727, 5.229, 20.325], [4.832, 0.008, 21.967], [4.462, 7.015, 19.864], [2.011, 5.205, 18.644], [8.835, 0.008, 23.55], [7.692, 5.257, 23.977], [1.738, 1.861, 18.482], [10.133, 1.756, 23.92], [4.882, 5.257, 23.926], [2.11, 7.006, 22.159], [6.245, 1.759, 22.45], [3.377, 1.605, 19.819], [6.613, 6.99, 14.261], [3.584, 7.005, 23.551], [3.582, 3.506, 23.55], [9.785, 10.498, 19.859], [10.079, 7.004, 21.959], [4.882, 8.755, 23.923], [3.462, 5.182, 20.082], [2.439, 5.255, 23.972], [0.742, 0.008, 18.47], [8.618, 5.298, 20.158], [8.838, 7.006, 23.551], [7.692, 8.762, 23.977], [0.697, 1.868, 20.256], [4.556, 3.405, 19.786], [0.489, 3.633, 18.312], [4.831, 7.006, 21.966], [10.134, 5.254, 23.916], [4.831, 3.506, 21.968], [2.111, 3.507, 22.155], [10.134, 8.751, 23.919], [8.687, 8.758, 20.181], [1.04, 8.786, 12.778], [5.979, 8.835, 20.309], [3.265, 10.195, 17.739], [7.233, 8.754, 18.689], [8.376, 10.424, 18.338], [7.36, 7.009, 22.167], [7.344, 1.827, 18.425], [7.108, 5.289, 18.537], [6.52, 5.454, 16.569], [0.705, 8.65, 20.232], [5.934, 3.397, 18.352], [8.284, 7.059, 18.338], [4.788, 9.826, 16.587], [9.937, 10.342, 15.683], [5.809, 0.103, 18.185], [8.048, 5.014, 13.681], [5.949, 1.694, 20.297], [9.769, 3.231, 16.5], [2.233, 3.021, 14.756], [4.322, 8.1, 15.854], [10.012, 3.348, 14.723], [3.058, 3.474, 18.246], [6.011, 7.137, 15.909], [1.831, 5.453, 16.419], [0.476, 6.771, 18.318], [8.35, 1.955, 16.579], [5.747, 7.164, 18.344], [6.688, 0.968, 13.444], [0.418, 6.588, 16.272], [6.688, 8.852, 16.553], [10.439, 7.038, 14.446], [6.13, 9.586, 12.314]]}, "structure_after_r2SCAN": {"cell_angstrom": [10.5, 10.5, 29.0], "elements": "Si O Si Si Si O O O O Si O O Si O O O O O Si O O Si O O Si Si O Si O Si O O O O Si O O Si O Si O O O Si Si O Si Si Si O Si O O O Si O O O O O O O O Si O O O O O Si O O Hf O Hf O O O O O O Hf O O O Hf Hf O Hf O O Hf Hf Hf O O Hf O Hf O O Hf Hf Hf O Hf O O O Hf O O Hf Hf Hf O O O O O O Hf O O Hf O O O O O O O O O O Hf O O Hf Hf O O O O Ta Tl O Tl O Ta Tl O O O Ta O O O O Tl Ta O O O", "tags": "00001001110001000001110011011001110110111000011011000011100110111100100022121212221221212222211121112112212222112212212112211122222111111211111111111111111111111111", "positions_angstrom": [[8.664, 9.329, 6.016], [10.185, 8.838, 5.956], [7.684, 6.596, 5.87], [7.259, 2.282, 8.295], [8.881, 8.56, 10.913], [2.057, 10.131, 5.938], [5.978, 1.662, 7.502], [2.808, 5.492, 11.039], [4.499, 7.473, 11.694], [2.804, 2.383, 8.852], [9.453, 3.037, 5.023], [3.985, 9.291, 7.413], [4.941, 5.082, 6.043], [10.222, 0.15, 8.996], [10.035, 4.465, 7.272], [1.264, 8.725, 8.001], [8.048, 9.364, 7.536], [1.68, 3.224, 8.069], [7.469, 8.053, 8.336], [2.919, 7.033, 18.452], [3.598, 7.277, 9.24], [1.923, 9.914, 12.024], [6.226, 5.941, 5.526], [8.746, 0.332, 5.406], [5.276, 4.373, 8.964], [4.033, 6.432, 10.566], [8.416, 2.32, 7.18], [9.223, 0.832, 10.092], [4.162, 3.207, 9.117], [5.539, 1.998, 5.956], [4.389, 0.881, 5.686], [0.558, 6.182, 12.118], [10.215, 8.214, 10.032], [7.836, 1.405, 9.516], [3.386, 0.126, 6.727], [2.213, 1.986, 10.29], [0.56, 4.946, 9.743], [2.026, 5.938, 5.89], [10.049, 2.01, 10.829], [4.794, 9.104, 11.622], [6.759, 3.709, 8.875], [6.88, 1.986, 5.033], [7.811, 8.13, 5.268], [4.512, 8.522, 8.714], [0.859, 4.606, 8.186], [1.348, 0.91, 12.446], [1.063, 2.135, 11.399], [1.22, 8.806, 6.38], [1.268, 5.084, 11.204], [5.234, 5.384, 10.219], [9.922, 4.499, 5.643], [8.8, 5.603, 5.247], [1.813, 5.718, 7.491], [5.887, 7.891, 8.195], [0.063, 7.484, 12.93], [1.182, 3.645, 11.993], [8.855, 10.168, 11.164], [4.932, 5.23, 7.646], [3.539, 5.602, 5.424], [1.758, 9.728, 10.419], [4.793, 0.607, 15.358], [0.9, 5.006, 5.126], [4.734, 9.481, 10.004], [0.642, 9.334, 9.33], [7.712, 8.053, 9.933], [9.074, 7.828, 12.336], [4.967, 3.49, 5.732], [1.839, 7.519, 5.637], [3.48, 9.807, 12.35], [8.409, 1.913, 5.609], [7.998, 6.759, 7.484], [3.024, 1.074, 7.97], [6.143, 5.315, 22.501], [7.255, 3.565, 22.211], [4.497, 0.07, 19.934], [9.976, 0.062, 22.013], [0.765, 2.014, 16.64], [7.585, 1.816, 24.025], [3.329, 8.917, 20.028], [4.776, 1.812, 23.977], [9.975, 3.558, 22.009], [3.479, 0.062, 23.6], [0.978, 8.439, 16.634], [2.007, 0.061, 22.208], [7.256, 0.067, 22.212], [1.776, 8.76, 18.522], [0.891, 1.812, 22.49], [9.487, 5.304, 16.499], [0.893, 8.812, 22.493], [2.334, 8.813, 24.023], [2.334, 1.815, 24.016], [8.731, 3.562, 23.598], [0.893, 5.311, 22.491], [9.648, 3.672, 19.974], [8.344, 3.734, 18.324], [8.597, 1.862, 20.011], [6.144, 8.816, 22.499], [5.843, 5.345, 20.273], [9.628, 7.042, 19.939], [0.631, 5.284, 20.374], [4.727, 0.065, 22.017], [4.378, 7.075, 19.906], [1.926, 5.259, 18.704], [8.73, 0.064, 23.6], [7.587, 5.313, 24.027], [1.653, 1.916, 18.539], [10.028, 1.813, 23.97], [4.777, 5.314, 23.976], [2.005, 7.062, 22.209], [6.14, 1.815, 22.5], [3.289, 1.648, 19.855], [6.601, 7.092, 14.338], [3.479, 7.061, 23.601], [3.477, 3.562, 23.6], [9.699, 10.548, 19.909], [9.974, 7.061, 22.009], [4.777, 8.812, 23.973], [3.372, 5.238, 20.136], [2.334, 5.312, 24.022], [0.654, 0.066, 18.511], [8.523, 5.355, 20.203], [8.733, 7.062, 23.601], [7.587, 8.818, 24.027], [0.607, 1.923, 20.307], [4.465, 3.46, 19.833], [0.404, 3.681, 18.357], [4.726, 7.062, 22.016], [10.029, 5.31, 23.966], [4.726, 3.562, 22.018], [2.006, 3.564, 22.205], [10.029, 8.807, 23.969], [8.592, 8.812, 20.236], [1.036, 8.778, 12.787], [5.883, 8.887, 20.36], [3.179, 10.233, 17.756], [7.154, 8.81, 18.749], [8.294, 10.481, 18.394], [7.255, 7.066, 22.216], [7.268, 1.88, 18.474], [7.027, 5.332, 18.585], [6.47, 5.512, 16.616], [0.611, 8.7, 20.264], [5.851, 3.455, 18.409], [8.206, 7.117, 18.38], [4.723, 9.895, 16.626], [9.904, 10.374, 15.759], [5.727, 0.15, 18.236], [7.991, 5.094, 13.739], [5.858, 1.748, 20.344], [9.709, 3.268, 16.534], [2.194, 3.143, 14.82], [4.275, 8.166, 15.888], [9.963, 3.368, 14.762], [2.976, 3.531, 18.305], [5.96, 7.208, 15.976], [1.769, 5.481, 16.457], [0.378, 6.79, 18.348], [8.284, 2.003, 16.625], [5.66, 7.235, 18.374], [6.701, 0.894, 13.495], [0.36, 6.615, 16.311], [6.637, 8.922, 16.603], [10.41, 7.048, 14.464], [6.125, 9.571, 12.297]]}, "run_times": ["melt and quench of 2 cells with the learned potential PET-MAD, 64 runs (164 atoms): 2,117 to 5,622 s each on 4 vCPUs (AMD EPYC, Intel Xeon).", "r²SCAN relaxation, 128 runs (164 atoms): 115 to 777 s each on 16 vCPUs (AMD EPYC, Intel Xeon).", "HSE06 single point, 4 runs (164 atoms): 643 to 810 s each on 16 vCPUs (AMD EPYC)."]}